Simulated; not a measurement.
{"formula": "W2MoSe6", "space_group": "P-6m2", "property": "point defect", "of": {"defect": "N on Se's site", "site": ["Se", "2h", "1/3", "2/3", 0.4052]}, "method": {"name": "HSE06 supercell at one k-point, with the atoms held where r²SCAN+rVV10 left them after a search in PBEsol, and corrected for its size", "program": "VASP 6.6.1, with our DFT code for the band gap and the permittivities, and pydefect 0.10.1 for the correction"}, "notes": ["Only the nearest neighbours are listed, so longer bonds may be left out.", "The remaining notes are on the crystal's structure and ground state.", "The gap in r²SCAN+rVV10 is typically 20 to 30% too narrow, by our tests."], "caution": "Some of these results are doubtful; see the notes after them.", "values": {"host_band_gap_eV": 1.53, "stable_charges": [0, -1], "transition_levels": [{"charges": "0/-1", "above_valence_band_eV": null, "below_conduction_band_eV": null}]}, "structure": {"cell": {"a": 3.301, "c": 20.302}, "sites": [["W", "2g", 0, 0, 0.3232], ["Mo", "1c", "1/3", "2/3", 0], ["Se", "2g", 0, 0, 0.0817], ["Se", "2h", "1/3", "2/3", 0.2412], ["Se", "2h", "1/3", "2/3", 0.4052]], "relaxed_in": "r²SCAN+rVV10", "starting_structure": "a calculated one from the Alexandria database"}, "ground_state": {"method": "r²SCAN+rVV10", "program": "our DFT code", "energy_above_hull_meV_per_atom": 11, "magnetic_order": "none"}, "notes_on_the_results": {"notes": ["Charges from +1 to −1 were calculated, in a supercell of 81 atoms whose images lie 9.9 Å apart. There, at one mean-value k-point, away from Γ, VASP relaxed ten defect structures with PBEsol, and then, with r²SCAN+rVV10, the best at each charge that the defect held. A relaxation stops, often at its first step in the second functional, once it is predicted to gain under 4 meV more in the first or 8 meV in the second, and that gain is counted. One that runs out of steps may have up to 50 meV left. The size correction (after Kumagai and Oba) uses a static permittivity of 5.6 to 14.7 by axis. Of three sites it is on the one that is lowest at a charge of −1, by 0.05 and 0.11 eV in PBEsol. Its other charges were started only there, and on another site its levels may differ.", "VASP then ran HSE06 on two of the defect's structures and on the perfect cell, with the atoms held. Those are the states that were stable in r²SCAN or might become so, and the hybrid hasn't tested any other charge. The valence-band top is the perfect cell's highest level, moved by r²SCAN's step from its k-point to the true top, and the gap of 1.5 eV is HSE06's by our DFT code. These values leave out spin–orbit coupling, which narrows the ground state's gap by 0.08 eV.", "A carrier that is widely spread in r²SCAN isn't shown to be localised in the hybrid. In so small a cell its exchange with itself and the size correction then make its level too deep, so that isn't settled. In our tests such acceptors came out 0.15 to 0.35 eV deeper than measured.", "As the Fermi level rises through the gap, the defect's charge goes from 0 to −1. (0/−1) isn't settled, and came out 0.76 eV above the valence-band top and 0.78 eV below the conduction-band bottom. No positive state was found to be stable in the gap.", "Counting from the valence-band top, the study from r²SCAN+rVV10's energies, in the same gap, has (0/−1) at 0.89 eV. Not all of that study's levels are settled.", "At a charge of −1, it has 3 W at 2.02 Å, where Se had 3 W at 2.53 Å, and lies 0.7 Å off the site. At a charge of 0, with one unpaired electron and 65% of the atoms' spin on two W and one N, it has 3 W at 2.01 Å, where Se had 3 W at 2.53 Å, and lies 0.7 Å off the site.", "The remaining notes are on the crystal's structure and ground state.", "The crystal lies 11 meV per atom above another structure of this formula, one from our own calculations in space group Cmcm."], "on_the_method": {"known_error": "Only two deep acceptors' levels were checked, which were 0.06 and 0.13 eV deeper than measured."}}, "run_times": {"this_property": ["Our DFT code, r²SCAN single point, 2 runs (9 atoms): 13 s (98 k-points) and 17 s (242 k-points) on 4 vCPUs (AMD EPYC).", "Our DFT code, r²SCAN single point with band energies, 2 runs (9 atoms, 98 k-points): 18 s (bands at 23 k-points) and 23 s (bands at 47 k-points) on 4 vCPUs (AMD EPYC).", "Our DFT code, HSE06 single point with band energies (9 atoms, 128 k-points, bands at 3 k-points): 95 s on 16 vCPUs (Intel Xeon).", "Our DFT code, r²SCAN single point with band energies (9 atoms, 162 k-points, bands at 4 k-points): 18 s on 4 vCPUs (Intel Xeon).", "Our DFT code, r²SCAN DFPT Γ-point phonons, permittivity and Born charges with their ground state (9 atoms, 200 k-points, further k-points of its own for the field's response): 99 s on 16 vCPUs (Intel Xeon).", "pydefect, finite-size charge corrections, 16 runs: 2 to 4 s each on 4 vCPUs, summing to 42 s.", "Its runs, timed or not, include those on the perfect crystal, and the semilocal search for the defect's structures."]}}